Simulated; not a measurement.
{"formula": "BAsO4", "space_group": "I-4", "property": "point defect", "of": {"defect": "Si on B's site"}, "method": {"name": "r²SCAN supercell at one k-point, searched from several starting structures in PBEsol, corrected for its size, and set against HSE06's band edges", "program": "VASP 6.6.1, with our DFT code for the band edges and the permittivity, and pydefect 0.10.1 for the correction"}, "notes": ["Charges from +1 to −3 were calculated, in a supercell of 78 atoms whose images lie 10.0 Å apart. There, at one mean-value k-point, away from Γ, VASP relaxed 18 defect structures with PBEsol, and then, with r²SCAN, the best at each charge that the defect held. A relaxation stops, often at its first step in the second functional, once it is predicted to gain under 4 meV more in the first or 8 meV in the second, and that gain is counted. One that runs out of steps may have up to 50 meV left. The size correction (after Kumagai and Oba) uses a static permittivity of 5.1 to 6.0 by axis.", "The remaining notes are on the crystal's structure and ground state.", "The gap in r²SCAN is typically 20 to 30% too narrow, by our tests."], "caution": "Some of these results are doubtful; see the notes after them.", "values": {"host_band_gap_eV": 6.86, "stable_charges": [1, -1], "further_charges_may_be_stable": true, "transition_levels": [{"charges": "+1/-1", "above_valence_band_eV": 4.8, "below_conduction_band_eV": 2.06}], "formation_energy_with_fermi_level_at_valence_band_top_eV": {"+1": -2.52, "0": 2.87, "-1": 7.09}, "formation_energy_with_fermi_level_in_mid_gap_eV": 0.91, "growth_for_these_energies": {"favours_the_defect": "most", "chemical_potentials_from_elements_at_0_K_eV": {"Si": -6.86, "B": -5.04}, "in_equilibrium_with": ["solid AsO₂ from the Materials Project", "solid SiO₂ from the Materials Project"]}}, "structure": {"cell": {"a": 4.486, "c": 6.813}, "sites": [["B", "2a", 0, 0, 0], ["As", "2c", 0, 0.5, 0.25], ["O", "8g", 0.1579, 0.2246, 0.1175]], "relaxed_in": "r²SCAN", "starting_structure": "a measured one from the Crystallography Open Database"}, "ground_state": {"method": "r²SCAN", "program": "our DFT code", "energy_above_hull_meV_per_atom": 0, "magnetic_order": "none"}, "notes_on_the_results": {"notes": ["Aligned by the mean electrostatic potential, HSE06's valence-band top lies 0.86 eV below r²SCAN's, and its conduction-band bottom 0.50 eV above r²SCAN's, whose gap is 5.50 eV with the supercell's settings. Unless it is said below, a deep level stays put while those edges move, so its depth changes by that edge's shift.", "The level (+1/−1) takes more than one electron at once (negative U), and there the charge 0 lies 0.58 eV higher.", "At a charge of +1, it has 4 O at 1.62 Å, where B had 4 O at 1.47 Å. At a charge of −1, it has 4 O at 1.62 to 1.66 Å, where B had 4 O at 1.47 Å, and lies 0.3 Å off the site, and one O atom has moved 1.3 Å off its site. At a charge of −3, it has 4 O at 1.60 to 1.65 Å, where B had 4 O at 1.47 Å, and lies 0.5 Å off the site, and 2 O atoms have moved 1.2 to 1.3 Å off their sites.", "At a charge of −1 at least one starting structure didn't settle, or rearranged the whole cell, and is left out.", "At a charge of −3, but for the move of the conduction-band bottom to HSE06's, electrons are bound hardly more deeply than in the perfect crystal, if at all, and may lie on the host. So that charge isn't counted. Whether a charge more negative than −1 is stable isn't known, since that turns on an energy that this method can't give.", "These numbers aren't settled, and are only for information. With the Fermi level at the valence-band top, the formation energy came out at 13.32 eV at a charge of −2 and 18.54 eV at −3. Counted from the valence-band top, the runs put the level (−1/−3) at 5.72 eV.", "O₂ is taken as no richer than at 1000 K and 1 bar, and all else is at 0 K. With the Fermi level less than 2.52 eV above the valence-band top its energy is below zero, so it would form until it had pushed the Fermi level back.", "Only the nearest neighbours are listed, so longer bonds may be left out. HSE06 often makes so wide a gap too narrow, by a few tenths of an eV or, in the widest, by over 2 eV, so levels may lie further from one edge or both than is given, and one just inside the true gap may be missed. The edges' error also passes into the formation energies of charged states, and of those with a shallow or localised carrier.", "The remaining notes are on the crystal's structure and ground state.", "An estimate puts this formula's other structure higher. It rests on a stored DFT result in our DFT code's r²SCAN+rVV10, shifted by a fit to the scale of our DFT code's r²SCAN. Only the shift depends on a structure that a learned potential relaxed."], "on_the_method": {"known_error": "Twenty donors' levels were 0.15 eV from measured ones on average, but the seven deeper than 0.1 eV were 0.4 off and the worst 1.4; formation energies were 0.5 eV off for Schottky and Frenkel pairs, nearly all in halides, and a like calculation of neutral oxygen vacancies was 0.8 eV off."}}, "run_times": {"this_property": ["Our DFT code, r²SCAN single point (6 atoms, 5×5×5 k-mesh): 4 s on 4 vCPUs (Intel Xeon 6975P-C).", "Our DFT code, HSE06 single point with band energies (6 atoms, 75 k-points, bands at 2 k-points): 12 s on 16 vCPUs (Intel Xeon).", "Our DFT code, r²SCAN single point with band energies (6 atoms, 7×7×7 k-mesh, bands at 4 k-points): 6 s on 4 vCPUs (Intel Xeon).", "Our DFT code, r²SCAN DFPT Γ-point phonons, permittivity and Born charges with their ground state (6 atoms, 5×5×5 k-mesh, further k-points of its own for the field's response): 17 s on 4 vCPUs (AMD EPYC).", "pydefect, finite-size charge corrections, 19 runs: 2 to 4 s each on 4 vCPUs, summing to 50 s.", "Its runs, timed or not, include those on the perfect crystal, and any on an element, but not those behind its hull of competing phases."]}}